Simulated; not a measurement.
{"formula": "AgZrGe2O7", "space_group": "C2", "property": "orbital make-up of the electronic states", "method": {"name": "r²SCAN, with Löwdin's projections of the states", "program": "our DFT code", "known_error": "In our tests on 61 crystals, our DFT code and VASP agreed within 0.05 eV on a centre and 1 point on a share nine times in ten, but another choice of orbitals often changes a share by 10 to 60% of itself, and typically moves a centre by 0.1 eV, or by 0.3 for an early metal's d and 0.7 for a metal's p."}, "notes": ["Our DFT code projects the states on free atoms' orbitals, made orthogonal by Löwdin's method, and our own script averages over energy, so counts and shares are approximate.", "A shell's centre is the mean energy of the middle 80% of its filled states, over all its element's atoms, and its marks are the means around their 10% and 90% points. Its count includes its share of the bonds, so a formally empty shell has one too.", "What a shell has below the lowest energy that is counted, as in the 2s bands of N, O and F, is left out, so its count can be short.", "Energies are from the valence-band top, and states are counted down to −12 eV, or −17 for Ge 4s. A shell may have gaps between its marks, so its centre is a mean and needn't be a level. Weight in a distant band can pull a mark far out, and the centre too.", "The shares of the highest filled and the lowest empty state are means over any states that are degenerate with them. Those within 0.3 eV can differ, since a flatter band nearby can outweigh that state.", "The rest of the states lies in shells that aren't named, such as most elements' outer s, or in no orbital, as between the atoms. Most metals' empty p shells aren't projected on, so their neighbours' counts and shares take in part of that weight.", "The remaining notes are on the crystal's structure and ground state.", "r²SCAN can choose the wrong magnetic order, or give one to a crystal that really has none."], "caution": "The crystal's structure or ground state is in some doubt; see the notes after the results.", "values": {"filled_shells": {"Ag 4d": {"electrons_per_atom": 9.4, "centre_eV": -2.44, "lower_mark_eV": -4.5, "upper_mark_eV": -0.7}, "Zr 4d": {"electrons_per_atom": 1.7, "centre_eV": -3.49, "lower_mark_eV": -5.8, "upper_mark_eV": -1.4}, "Ge 4s": {"electrons_per_atom": 0.5, "centre_eV": -7.42, "lower_mark_eV": -8.1, "upper_mark_eV": -5.5}, "Ge 4p": {"electrons_per_atom": 0.9, "centre_eV": -4.29, "lower_mark_eV": -5.5, "upper_mark_eV": -2.2}, "O 2p": {"electrons_per_atom": 5.0, "centre_eV": -2.6, "lower_mark_eV": -5.6, "upper_mark_eV": -0.8}}, "shares_within_0.3_eV_of_the_valence_band_top_percent": {"O 2p": 63, "Ag 4d": 31, "Zr 4d": 1, "Ge 4p": 1, "the rest": 3}, "shares_within_0.3_eV_of_the_conduction_band_bottom_percent": {"O 2p": 47, "Ag 4d": 46, "Zr 4d": 1, "Ge 4p": 1, "the rest": 4}, "shares_of_the_highest_filled_state_percent": {"O 2p": 66, "Ag 4d": 30, "the rest": 3}, "shares_of_the_lowest_empty_state_percent": {"Ag 4d": 50, "O 2p": 42, "Ge 4p": 1, "Zr 4d": 1, "the rest": 5}}, "structure": {"cell": {"a": 6.955, "b": 8.741, "c": 4.973, "beta": 103.91}, "sites": [["Ag", "2a", 0, 0, 0], ["Zr", "2a", 0, 0.6172, 0], ["Ge", "4c", 0.2095, 0.2888, 0.4143], ["O", "2b", 0, 0.2112, 0.5], ["O", "4c", 0.1069, 0.8035, 0.2759], ["O", "4c", 0.1654, 0.465, 0.254], ["O", "4c", 0.2466, 0.6482, 0.8181]], "relaxed_in": "r²SCAN", "starting_structure": "a calculated one from the Open Quantum Materials Database"}, "ground_state": {"method": "r²SCAN", "program": "our DFT code", "energy_above_hull_meV_per_atom": 73, "magnetic_order": "antiferromagnetic"}, "notes_on_the_results": {"notes": ["The remaining notes are on the crystal's structure and ground state.", "Without a U, the gap in r²SCAN of a compound with moments on an open d shell can be several times too narrow."]}, "run_times": {"this_property": ["Our DFT code, r²SCAN single point with density of states (22 atoms, 120 k-points, 672-point k-mesh for the density of states, spin-polarised): 99 s on 16 vCPUs (AMD EPYC)."]}}